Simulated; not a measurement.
{"series": "Wet etching by water, with 3 further water molecules: SiF₃ bound to a larger piece of Si or SiGe", "what_changes": "the group that leaves", "about": "These values are gathered from the members' own records, and the series may have further members that aren't given here. A pair of members is compared in the methods that have both. The methods disagree on it if two put it in opposite orders, each by more than any stated margin, and it's otherwise too close to tell if one is within that margin. Signs are counted likewise. A percentage is null where the mean size is within the margin. Agreement between methods doesn't show that they're right.", "quantities": [{"quantity": "the free-energy barrier at 25 °C, in kJ/mol, as the largest rise from the separate reactants, their complex or an intermediate", "methods_and_checks": ["Each cluster is a free molecule, whose name gives the bond that breaks after a dash, or as atoms 1 and 2 of its SMILES, and one step's rate isn't a film's etch rate. The functionals' values are def2-TZVPD single points by PySCF 2.15.1, in SMD water unless another continuum is named, on B3LYP-D4's structures, which a learned potential proposed, and with B3LYP-D4's vibrations. Any CCSD(T) is Psi4 1.11's DLPNO, with MP2's correction to the basis limit and ωB97M-V's solvation. The separate reactants are the cluster alone, and the etchant with its waters, each at 1 mol/L but for water, which is pure. Every method's barrier is along the path whose top is the lowest found by ωB97M-V, though it may start from a minimum beside that path, and every method's highest free energy is on that same path, which needn't be the lowest by the other methods. These calculations missed their check against measurements. ωB97M-V's barriers are 13 kJ/mol (17%) off on average for molecules in water, and order 49 of 53 clearly different pairs rightly, but its differences are about as far off as the measured ones are large. Against films' etch rates it's 27 kJ/mol (30%) off for Si, Ge and their compounds, and 44 (54%) too low for metals' oxides. It orders only 24 of 35 clear pairs of films rightly, and wrongly makes nitride faster than silica in dilute HF, and Ge slower than Si in H₂O₂."], "members": [{"member": "SiF₃–SiH₃", "note": "Associative.", "ωB97M-V": 99.2, "PBE0-D3(BJ)": 96.1, "r²SCAN-D4": 87.8, "LC-ωPBE-D3(BJ)": 112.7, "CCSD(T)": 115.0, "ωB97M-V in C-PCM": 114.6}, {"member": "SiF₃–SiH₂SiH₃", "note": "Associative.", "ωB97M-V": 86.1, "PBE0-D3(BJ)": 83.6, "r²SCAN-D4": 74.8, "LC-ωPBE-D3(BJ)": 100.8, "CCSD(T)": 101.1, "ωB97M-V in C-PCM": 101.6}, {"member": "SiF₃–SiH(SiH₃)₂", "note": "Associative.", "ωB97M-V": 75.6, "PBE0-D3(BJ)": 74.2, "r²SCAN-D4": 69.0, "LC-ωPBE-D3(BJ)": 92.8, "ωB97M-V in C-PCM": 94.6}, {"member": "SiF₃–Si(SiH₃)₃", "note": "Associative.", "ωB97M-V": 69.1, "PBE0-D3(BJ)": 68.8, "r²SCAN-D4": 60.9, "LC-ωPBE-D3(BJ)": 84.7, "ωB97M-V in C-PCM": 90.4}, {"member": "SiF₃–Si(SiH₃)₂GeH₃", "note": "Associative.", "ωB97M-V": 72.4, "PBE0-D3(BJ)": 71.8, "r²SCAN-D4": 66.0, "LC-ωPBE-D3(BJ)": 91.8, "ωB97M-V in C-PCM": 86.0}, {"member": "SiF₃–Si(SiH₃)(GeH₃)₂", "note": "Associative.", "ωB97M-V": 73.1, "PBE0-D3(BJ)": 71.3, "r²SCAN-D4": 66.4, "LC-ωPBE-D3(BJ)": 91.8, "ωB97M-V in C-PCM": 86.2}, {"member": "SiF₃–Si(GeH₃)₃", "note": "Associative.", "ωB97M-V": 78.0, "PBE0-D3(BJ)": 77.9, "r²SCAN-D4": 69.7, "LC-ωPBE-D3(BJ)": 95.8, "ωB97M-V in C-PCM": 92.5}, {"member": "SiF₃–Ge(SiH₃)₃", "note": "Associative.", "ωB97M-V": 54.5, "PBE0-D3(BJ)": 56.4, "r²SCAN-D4": 50.2, "LC-ωPBE-D3(BJ)": 71.3, "ωB97M-V in C-PCM": 77.0}, {"member": "SiF₃–Ge(GeH₃)₃", "note": "Associative.", "ωB97M-V": 75.2, "PBE0-D3(BJ)": 70.5, "r²SCAN-D4": 64.7, "LC-ωPBE-D3(BJ)": 97.3, "ωB97M-V in C-PCM": 88.5}], "agreement": {"margin": 4.0, "all methods": {"on_each_member's_sign": {"agree": 9, "disagree": 0}, "on_each_pair's_order": {"agree": 21, "disagree": 3, "too_close_to_tell": 12}}, "PBE0-D3(BJ) against ωB97M-V": {"on_each_member's_sign": {"agree": 9, "disagree": 0}, "on_each_pair's_order": {"agree": 25, "disagree": 0, "too_close_to_tell": 11}, "mean_difference": -1.4, "mean_absolute_difference_as_percent_of_the_mean_size": 2.4, "mean_absolute_difference_in_changes_between_members_as_percent_of_their_mean_size": 16.8}, "r²SCAN-D4 against ωB97M-V": {"on_each_member's_sign": {"agree": 9, "disagree": 0}, "on_each_pair's_order": {"agree": 23, "disagree": 0, "too_close_to_tell": 13}, "mean_difference": -8.19, "mean_absolute_difference_as_percent_of_the_mean_size": 10.8, "mean_absolute_difference_in_changes_between_members_as_percent_of_their_mean_size": 21.6}, "LC-ωPBE-D3(BJ) against ωB97M-V": {"on_each_member's_sign": {"agree": 9, "disagree": 0}, "on_each_pair's_order": {"agree": 23, "disagree": 0, "too_close_to_tell": 13}, "mean_difference": 17.3, "mean_absolute_difference_as_percent_of_the_mean_size": 22.8, "mean_absolute_difference_in_changes_between_members_as_percent_of_their_mean_size": 22.9}, "ωB97M-V in C-PCM against ωB97M-V": {"on_each_member's_sign": {"agree": 9, "disagree": 0}, "on_each_pair's_order": {"agree": 24, "disagree": 0, "too_close_to_tell": 12}, "mean_difference": 16.5, "mean_absolute_difference_as_percent_of_the_mean_size": 21.7, "mean_absolute_difference_in_changes_between_members_as_percent_of_their_mean_size": 30.1}, "CCSD(T) against ωB97M-V": {"on_each_member's_sign": {"agree": 2, "disagree": 0}, "on_each_pair's_order": {"agree": 1, "disagree": 0}, "mean_difference": 15.4, "mean_absolute_difference_as_percent_of_the_mean_size": 16.6, "mean_absolute_difference_in_changes_between_members_as_percent_of_their_mean_size": 6.1}}}, {"quantity": "the path's highest free energy above the separate reactants at 25 °C, in kJ/mol", "methods_and_checks": ["Each cluster is a free molecule, whose name gives the bond that breaks after a dash, or as atoms 1 and 2 of its SMILES, and one step's rate isn't a film's etch rate. The functionals' values are def2-TZVPD single points by PySCF 2.15.1, in SMD water unless another continuum is named, on B3LYP-D4's structures, which a learned potential proposed, and with B3LYP-D4's vibrations. Any CCSD(T) is Psi4 1.11's DLPNO, with MP2's correction to the basis limit and ωB97M-V's solvation. The separate reactants are the cluster alone, and the etchant with its waters, each at 1 mol/L but for water, which is pure. Every method's barrier is along the path whose top is the lowest found by ωB97M-V, though it may start from a minimum beside that path, and every method's highest free energy is on that same path, which needn't be the lowest by the other methods. These calculations missed their check against measurements. ωB97M-V's barriers are 13 kJ/mol (17%) off on average for molecules in water, and order 49 of 53 clearly different pairs rightly, but its differences are about as far off as the measured ones are large. Against films' etch rates it's 27 kJ/mol (30%) off for Si, Ge and their compounds, and 44 (54%) too low for metals' oxides. It orders only 24 of 35 clear pairs of films rightly, and wrongly makes nitride faster than silica in dilute HF, and Ge slower than Si in H₂O₂."], "members": [{"member": "SiF₃–SiH₃", "ωB97M-V": 99.2, "PBE0-D3(BJ)": 96.1, "r²SCAN-D4": 87.8, "LC-ωPBE-D3(BJ)": 112.7, "CCSD(T)": 115.0, "ωB97M-V in C-PCM": 114.6}, {"member": "SiF₃–SiH₂SiH₃", "ωB97M-V": 86.1, "PBE0-D3(BJ)": 83.6, "r²SCAN-D4": 74.8, "LC-ωPBE-D3(BJ)": 100.8, "CCSD(T)": 101.1, "ωB97M-V in C-PCM": 101.6}, {"member": "SiF₃–SiH(SiH₃)₂", "ωB97M-V": 75.6, "PBE0-D3(BJ)": 74.2, "r²SCAN-D4": 69.0, "LC-ωPBE-D3(BJ)": 92.8, "ωB97M-V in C-PCM": 94.6}, {"member": "SiF₃–Si(SiH₃)₃", "ωB97M-V": 69.1, "PBE0-D3(BJ)": 68.8, "r²SCAN-D4": 60.9, "LC-ωPBE-D3(BJ)": 84.7, "ωB97M-V in C-PCM": 90.4}, {"member": "SiF₃–Si(SiH₃)₂GeH₃", "ωB97M-V": 72.4, "PBE0-D3(BJ)": 71.8, "r²SCAN-D4": 66.0, "LC-ωPBE-D3(BJ)": 91.8, "ωB97M-V in C-PCM": 86.0}, {"member": "SiF₃–Si(SiH₃)(GeH₃)₂", "ωB97M-V": 73.1, "PBE0-D3(BJ)": 71.3, "r²SCAN-D4": 66.4, "LC-ωPBE-D3(BJ)": 91.8, "ωB97M-V in C-PCM": 86.2}, {"member": "SiF₃–Si(GeH₃)₃", "ωB97M-V": 78.0, "PBE0-D3(BJ)": 77.9, "r²SCAN-D4": 69.7, "LC-ωPBE-D3(BJ)": 95.8, "ωB97M-V in C-PCM": 92.5}, {"member": "SiF₃–Ge(SiH₃)₃", "ωB97M-V": 54.5, "PBE0-D3(BJ)": 56.4, "r²SCAN-D4": 50.2, "LC-ωPBE-D3(BJ)": 71.3, "ωB97M-V in C-PCM": 77.0}, {"member": "SiF₃–Ge(GeH₃)₃", "ωB97M-V": 75.2, "PBE0-D3(BJ)": 70.5, "r²SCAN-D4": 64.7, "LC-ωPBE-D3(BJ)": 97.3, "ωB97M-V in C-PCM": 88.5}], "agreement": {"margin": 4.0, "all methods": {"on_each_member's_sign": {"agree": 9, "disagree": 0}, "on_each_pair's_order": {"agree": 21, "disagree": 3, "too_close_to_tell": 12}}, "PBE0-D3(BJ) against ωB97M-V": {"on_each_member's_sign": {"agree": 9, "disagree": 0}, "on_each_pair's_order": {"agree": 25, "disagree": 0, "too_close_to_tell": 11}, "mean_difference": -1.4, "mean_absolute_difference_as_percent_of_the_mean_size": 2.4, "mean_absolute_difference_in_changes_between_members_as_percent_of_their_mean_size": 16.8}, "r²SCAN-D4 against ωB97M-V": {"on_each_member's_sign": {"agree": 9, "disagree": 0}, "on_each_pair's_order": {"agree": 23, "disagree": 0, "too_close_to_tell": 13}, "mean_difference": -8.19, "mean_absolute_difference_as_percent_of_the_mean_size": 10.8, "mean_absolute_difference_in_changes_between_members_as_percent_of_their_mean_size": 21.6}, "LC-ωPBE-D3(BJ) against ωB97M-V": {"on_each_member's_sign": {"agree": 9, "disagree": 0}, "on_each_pair's_order": {"agree": 23, "disagree": 0, "too_close_to_tell": 13}, "mean_difference": 17.3, "mean_absolute_difference_as_percent_of_the_mean_size": 22.8, "mean_absolute_difference_in_changes_between_members_as_percent_of_their_mean_size": 22.9}, "ωB97M-V in C-PCM against ωB97M-V": {"on_each_member's_sign": {"agree": 9, "disagree": 0}, "on_each_pair's_order": {"agree": 24, "disagree": 0, "too_close_to_tell": 12}, "mean_difference": 16.5, "mean_absolute_difference_as_percent_of_the_mean_size": 21.7, "mean_absolute_difference_in_changes_between_members_as_percent_of_their_mean_size": 30.1}, "CCSD(T) against ωB97M-V": {"on_each_member's_sign": {"agree": 2, "disagree": 0}, "on_each_pair's_order": {"agree": 1, "disagree": 0}, "mean_difference": 15.4, "mean_absolute_difference_as_percent_of_the_mean_size": 16.6, "mean_absolute_difference_in_changes_between_members_as_percent_of_their_mean_size": 6.1}}}, {"quantity": "the free energy of the whole reaction with the neutral reagent, between separate molecules with no explicit water at 25 °C, in kJ/mol", "methods_and_checks": ["Each cluster is a free molecule, whose name gives the bond that breaks after a dash, or as atoms 1 and 2 of its SMILES, and one step's rate isn't a film's etch rate. The functionals' values are def2-TZVPD single points by PySCF 2.15.1, in SMD water unless another continuum is named, on B3LYP-D4's structures, which a learned potential proposed, and with B3LYP-D4's vibrations. Any CCSD(T) is Psi4 1.11's DLPNO, with MP2's correction to the basis limit and ωB97M-V's solvation. The separate reactants are the cluster alone, and the etchant with its waters, each at 1 mol/L but for water, which is pure.", "Against eight measured equilibria, ωB97M-V's net reactions are 28 kJ/mol (109%) too favourable for the four in which HF replaces a borate's OH, and 6 (47%) off on average for the rest."], "members": [{"member": "SiF₃–SiH₃", "ωB97M-V": -119.7, "PBE0-D3(BJ)": -102.6, "r²SCAN-D4": -118.1, "LC-ωPBE-D3(BJ)": -106.5, "CCSD(T)": -119.0, "ωB97M-V in C-PCM": -124.4}, {"member": "SiF₃–SiH₂SiH₃", "ωB97M-V": -117.0, "PBE0-D3(BJ)": -99.9, "r²SCAN-D4": -115.4, "LC-ωPBE-D3(BJ)": -103.7, "CCSD(T)": -117.1, "ωB97M-V in C-PCM": -121.8}, {"member": "SiF₃–SiH(SiH₃)₂", "ωB97M-V": -111.4, "PBE0-D3(BJ)": -94.4, "r²SCAN-D4": -109.8, "LC-ωPBE-D3(BJ)": -97.7, "CCSD(T)": -112.3, "ωB97M-V in C-PCM": -116.3}, {"member": "SiF₃–Si(SiH₃)₃", "ωB97M-V": -106.1, "PBE0-D3(BJ)": -89.1, "r²SCAN-D4": -104.4, "LC-ωPBE-D3(BJ)": -92.0, "CCSD(T)": -107.5, "ωB97M-V in C-PCM": -111.1}, {"member": "SiF₃–Si(SiH₃)₂GeH₃", "ωB97M-V": -104.2, "PBE0-D3(BJ)": -87.2, "r²SCAN-D4": -102.7, "LC-ωPBE-D3(BJ)": -90.1, "CCSD(T)": -105.8, "ωB97M-V in C-PCM": -111.1}, {"member": "SiF₃–Si(SiH₃)(GeH₃)₂", "ωB97M-V": -104.0, "PBE0-D3(BJ)": -86.8, "r²SCAN-D4": -102.6, "LC-ωPBE-D3(BJ)": -89.9, "CCSD(T)": -105.5, "ωB97M-V in C-PCM": -112.5}, {"member": "SiF₃–Si(GeH₃)₃", "ωB97M-V": -102.2, "PBE0-D3(BJ)": -85.0, "r²SCAN-D4": -101.0, "LC-ωPBE-D3(BJ)": -88.1, "CCSD(T)": -103.8, "ωB97M-V in C-PCM": -112.1}, {"member": "SiF₃–Ge(SiH₃)₃", "ωB97M-V": -92.7, "PBE0-D3(BJ)": -80.1, "r²SCAN-D4": -94.8, "LC-ωPBE-D3(BJ)": -82.8, "CCSD(T)": -95.1, "ωB97M-V in C-PCM": -98.0}, {"member": "SiF₃–Ge(GeH₃)₃", "ωB97M-V": -87.8, "PBE0-D3(BJ)": -74.9, "r²SCAN-D4": -90.4, "LC-ωPBE-D3(BJ)": -77.8, "ωB97M-V in C-PCM": -99.3}], "agreement": {"margin": 4.0, "all methods": {"on_each_member's_sign": {"agree": 9, "disagree": 0}, "on_each_pair's_order": {"agree": 27, "disagree": 0, "too_close_to_tell": 9}}, "PBE0-D3(BJ) against ωB97M-V": {"on_each_member's_sign": {"agree": 9, "disagree": 0}, "on_each_pair's_order": {"agree": 29, "disagree": 0, "too_close_to_tell": 7}, "mean_difference": 16.1, "mean_absolute_difference_as_percent_of_the_mean_size": 15.4, "mean_absolute_difference_in_changes_between_members_as_percent_of_their_mean_size": 14.3}, "r²SCAN-D4 against ωB97M-V": {"on_each_member's_sign": {"agree": 9, "disagree": 0}, "on_each_pair's_order": {"agree": 29, "disagree": 0, "too_close_to_tell": 7}, "mean_difference": 0.656, "mean_absolute_difference_as_percent_of_the_mean_size": 1.6, "mean_absolute_difference_in_changes_between_members_as_percent_of_their_mean_size": 13.3}, "LC-ωPBE-D3(BJ) against ωB97M-V": {"on_each_member's_sign": {"agree": 9, "disagree": 0}, "on_each_pair's_order": {"agree": 29, "disagree": 0, "too_close_to_tell": 7}, "mean_difference": 12.9, "mean_absolute_difference_as_percent_of_the_mean_size": 12.3, "mean_absolute_difference_in_changes_between_members_as_percent_of_their_mean_size": 14.3}, "ωB97M-V in C-PCM against ωB97M-V": {"on_each_member's_sign": {"agree": 9, "disagree": 0}, "on_each_pair's_order": {"agree": 27, "disagree": 0, "too_close_to_tell": 9}, "mean_difference": -6.83, "mean_absolute_difference_as_percent_of_the_mean_size": 6.5, "mean_absolute_difference_in_changes_between_members_as_percent_of_their_mean_size": 23.3}, "CCSD(T) against ωB97M-V": {"on_each_member's_sign": {"agree": 8, "disagree": 0}, "on_each_pair's_order": {"agree": 21, "disagree": 0, "too_close_to_tell": 7}, "mean_difference": -1.1, "mean_absolute_difference_as_percent_of_the_mean_size": 1.2, "mean_absolute_difference_in_changes_between_members_as_percent_of_their_mean_size": 10.9}}}]}